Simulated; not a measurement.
{"formula": "Mg6MnFeO8", "space_group": "P4/mmm", "property": "electric field gradients and quadrupole couplings", "method": {"name": "r²SCAN+U (U = 1.7 eV on Mn and 2.5 eV on Fe)", "program": "dft", "known_error": "In our tests on 74 crystals, none a known magnet or with a U, 83 quadrupole couplings lay typically 10% from the measured ones, but small ones can be far off, and in four salts with nearly degenerate d orbitals Fe's Mössbauer splittings were mostly 1.6 to 3 times too large."}, "notes": ["The gradients are for atoms at rest. Vzz is the tensor's principal value of largest size. A coupling is the size of eQVzz/h, for the isotope's tabulated quadrupole moment Q (Stone, IAEA, INDC(NDS)-0833, 2021). A site's number counts its element's sites in the structure's order.", "The gradients are those of the magnetic state, whose order, uneven filling of the orbitals or slight distortion can give a site a gradient or an asymmetry that the structure's symmetry forbids. Where it makes a site's atoms differ, the largest is given. An NQR line leaves out the hyperfine field of that order, which would split it.", "The remaining notes are on the crystal's structure and ground state.", "In our tests on oxides, the gap in r²SCAN with a U missed measured ones by 0.5 eV on average, and was about as often too wide as too narrow.", "r²SCAN+U can choose the wrong magnetic order, or give one to a crystal that really has none."], "caution": "Some of these results are doubtful; see the notes after them.", "structure": {"cell": {"a": 4.283, "c": 8.477}, "sites": [["Mg", "1a", 0, 0, 0], ["Mg", "1b", 0, 0, 0.5], ["Mg", "4i", 0, 0.5, 0.2528], ["Mn", "1c", 0.5, 0.5, 0], ["Fe", "1d", 0.5, 0.5, 0.5], ["O", "2e", 0, 0.5, 0.5], ["O", "2f", 0, 0.5, 0], ["O", "2g", 0, 0, 0.2493], ["O", "2h", 0.5, 0.5, 0.2554]], "relaxed_in": "r²SCAN+U (U = 1.7 eV on Mn and 2.5 eV on Fe)", "starting_structure": "a calculated one from the Materials Project"}, "values": {"sites": {"Mg1": {"Vzz_1e21_V_per_m2": -0.42, "asymmetry": 0.0, "isotope": "25Mg", "quadrupole_coupling_size_MHz": 2.01, "highest_NQR_line_MHz": 0.604}, "Mg2": {"Vzz_1e21_V_per_m2": -0.107, "asymmetry": 0.0, "isotope": "25Mg", "quadrupole_coupling_size_MHz": 0.513, "highest_NQR_line_MHz": 0.154}, "Mg3": {"Vzz_1e21_V_per_m2": -0.32, "asymmetry": 0.6, "isotope": "25Mg", "quadrupole_coupling_size_MHz": 1.52, "highest_NQR_line_MHz": 0.43}, "Mn": {"Vzz_1e21_V_per_m2": 1.22, "asymmetry": 0.0, "Vzz_axis": "along c (towards a neighbouring O)", "isotope": "55Mn", "quadrupole_coupling_size_MHz": 9.75, "highest_NQR_line_MHz": 2.92}, "Fe": {"Vzz_1e21_V_per_m2": 17.9, "asymmetry": 0.0}, "O1": {"Vzz_1e21_V_per_m2": 1.8, "asymmetry": 0.85, "isotope": "17O", "quadrupole_coupling_size_MHz": 1.12, "highest_NQR_line_MHz": 0.302}, "O2": {"Vzz_1e21_V_per_m2": 0.92, "asymmetry": 0.27, "isotope": "17O", "quadrupole_coupling_size_MHz": 0.572, "highest_NQR_line_MHz": 0.169}, "O3": {"Vzz_1e21_V_per_m2": -0.25, "asymmetry": 0.0, "isotope": "17O", "quadrupole_coupling_size_MHz": 0.158, "highest_NQR_line_MHz": 0.047}, "O4": {"Vzz_1e21_V_per_m2": 1.32, "asymmetry": 0.0, "isotope": "17O", "quadrupole_coupling_size_MHz": 0.816, "highest_NQR_line_MHz": 0.245}}}, "ground_state": {"method": "r²SCAN+U", "program": "dft", "energy_above_hull_meV_per_atom": 27, "magnetic_order": "antiferromagnetic", "kind_of_order_is_decided_in_this_method": false}, "notes_on_the_results": {"notes": ["By Löwdin's projections, Mn's d orbitals hold 5.32 electrons, and dxy + dx²−y² − (dxz + dyz)/2 − dz² is +0.01, with z along the axis of Vzz. These counts move charge from anions to cations, so they compare only between sites with like neighbours, and to about 0.03 electron. A positive imbalance makes Vzz more positive, but uneven p orbitals, which aren't counted, often outweigh it.", "Where the asymmetry is near 1, Vzz's sign and axis say little.", "The remaining notes are on the crystal's structure and ground state.", "The lowest calculated mixture of competing phases rests on the fitted energy of Fe, with which that metal's compounds are usually off by 0.1 eV for each of its atoms, and seldom by over 0.3. Alloys and other metal-rich compounds of Fe are left out in r²SCAN+U, and one of them might lower the mixture.", "The magnetic order is undecided, since a last start reached a state below the one that is given, and no other orders were tried there.", "Relaxed from bonds that are long and short in turn from ion to ion, which the starting structure's symmetry forbids, the crystal reaches a state with opposed spins that lies 5.9 meV per Mn or Fe atom below the state that is given, with a gap of about 2.7 eV. That shifts atoms by up to 0.07 Å, and the gain includes any tilts or other moves that come with it. So it would distort, and the values are the undistorted crystal's.", "The electrons with a U may settle in several states, and this is the lowest that a search found in this cell."]}, "run_times": {"this_property": ["r²SCAN+U single point with electric field gradients (32 atoms, 108 k-points, spin-polarised): 21 s on 16 vCPUs (AMD EPYC).", "r²SCAN+U single point (32 atoms, 108 k-points, spin-polarised): 27 s on 16 vCPUs (AMD EPYC).", "Together these used 13 vCPU-minutes."]}}